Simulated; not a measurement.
{"series": "Guests making the same hops into vacancies of amorphous Mo₂C, in which only the guest changes", "guest": "B", "host": "amorphous Mo₂C", "what": "One B atom on a site of Mo, hopping into a vacancy of that site's element beside it. A real glass needn't diffuse by vacancies, which can close up, above all when it's warm.", "method": "Plane-wave PAW DFT in our DFT code, in neutral cells at the host's own lattice, with a Gaussian smearing of 0.1 eV and no vibrational terms. r²SCAN relaxed the atoms to about 0.025 eV/Å, and ran climbing-image elastic bands to 0.06, at the one k-point (¼, ¼, ¼) and without the program's default test that a top has only one unstable direction. Its energies are single points with a search for lower electronic states, on a shifted 2×2×2 mesh, with a smooth cutoff centred on 510 eV, and are extrapolated to no smearing. PBEsol and RPBE have the same structures, scaled to the host's volume in that functional, with no relaxation or search of their own, so a very low barrier can come out negative. They start from r²SCAN's state, or for a foreign guest from V to Ni afresh, with a moment on it.", "search": "The learned potential PET-MAD-S 1.6 tried 24 random vacancies, each with up to three of its nearest like atoms. 24 stayed open at both ends of a hop with a barrier, and each took its easiest such hop. r²SCAN ran 12 of them for the host's own atom, and these are among those that it confirmed. So they aren't a fair sample of all its sites, and probably favour that atom over a guest. A guest starts from that atom's band. The potential also relaxed three bowed paths for it, and r²SCAN ran the lowest that went another way, if that was about as low. Other neighbours' hops, and the vacancy's way back round the guest, weren't tried.", "definitions": "The substitution energy is that of exchanging a host atom for the guest, with both elements as reservoirs. It and the binding count from any lower state to which the host relaxed once its atom was put back (host_settled_by_eV). A vacancy's formation energy is against its own element too. The binding is positive where the guest makes the vacancy cheaper to form. The barrier is the path's top over its start. The activation over the host's own atom is the guest's barrier, less that atom's on the same hop and less the binding. An element's reference is its crystal, relaxed in each functional: α-rhombohedral B; body-centred cubic Mo. A rate is (kT/h) exp(−barrier/kT), with that prefactor assumed, for a guest that is already at the start. It ignores the hop back, and so is no rate of diffusion. Neighbours lie within 0.45 Å of the sum of the two covalent radii. Charges and volumes are Bader's, and are null where the program warned of unstable basins at or beside the guest, and for Be, whose charges proved erratic. Moments are Hirshfeld's, and in a host that is otherwise no magnet a small one on the cell alone may be an artefact. atoms_near lists those within 3.6 Å of the guest, by their x, y and z from it in Å. band is at the one k-point, and gives each image's distance of the guest from its start in Å, and its energy in eV. Of the other bands, an unfinished one was usually stopped as too high, so its top is no saddle, and one to no well ends under 0.05 eV below its top. band's_warnings are the program's own codes. estimated_change_at_a_relaxed_volume_eV comes from the pressures and the bulk modulus, and isn't included in any value.", "lab_check": "This sort of host hasn't been checked. In metallic glasses, changes between guests in the main method's mean activation over the host's own atom missed those in measured activation energies of diffusion by 105% of their size.", "known_errors": "Sites differ, and one guest's barriers in one host scatter by a median 60% of their mean. A missed path leaves a barrier too high. Twice as many bowed paths from another seed moved 48 barriers by a mean of 0.000 eV (0.0% of their mean size). Going from the one k-point to the mesh moved 1309 barriers of voids and vacancies by a mean of 0.05 eV (5% of their mean size), and a 3×3×3 mesh then moved 16 voids' barriers by a mean of 0.02 eV (1% of their mean size). VASP's r²SCAN, on the same structures, differed from 23 barriers by a mean of 0.005 eV (0.5% of their mean size). The test of a top's order left 13 voids' barriers unchanged, 12 of them in metallic glasses. Three more, in trial cells of nitrides, gave no comparison, as the repeat found a lower start. No larger cell was tried.", "the_host": {"cells": "3 periodic cells with no surface, chosen from four or five for a low energy and no strong Bragg peak, though so small a cell can be partly ordered or demixed. Learned potentials quenched them from the melt (NEP89, under 1 GPa, at about 40 and 200 K/ps). The learned PET-MAD-S 1.6 annealed each briefly and kept whichever of 470 or more local disturbances, swaps of unlike atoms among them, lowered it, and r²SCAN relaxed it to about zero stress. Such a glass can still settle further, and a deposited film can be more porous, less pure or crystalline.", "atoms_in_a_cell": {"C": 36, "Mo": 72}, "in_r²SCAN_without_spin": {"density_g_cm3": 9.02, "one_cell's_rough_bulk_modulus_GPa": 280, "states_at_the_Fermi_level_per_eV_and_atom": 0.53, "mean_Bader_charges_e": {"C": -1.48, "Mo": 0.74}}}, "over_the_hops": {"on_Mo_sites": {"substitution_energy_eV": {"count": 4, "mean": {"r²SCAN": 0.86, "PBEsol": 0.91, "RPBE": 0.82}, "r²SCAN's_range": [0.24, 1.97], "r²SCAN's_standard_error": 0.38, "methods'_agreement_beyond_0.05_eV": {"on_each_member's_sign": {"agree": 4, "disagree": 0}, "on_each_pair's_order": {"agree": 6, "disagree": 0}}}, "binding_to_the_vacancy_eV": {"count": 2, "mean": {"r²SCAN": 0.18, "PBEsol": 0.11, "RPBE": 0.15}, "r²SCAN's_range": [0.11, 0.26], "r²SCAN's_standard_error": 0.08, "methods'_agreement_beyond_0.05_eV": {"on_each_member's_sign": {"agree": 1, "disagree": 0, "too_close_to_tell": 1}, "on_each_pair's_order": {"agree": 1, "disagree": 0}}}, "barrier_eV": {"count": 4, "mean": {"r²SCAN": 1.2, "PBEsol": 1.07, "RPBE": 1.14}, "r²SCAN's_range": [0.93, 1.47], "r²SCAN's_standard_error": 0.12, "methods'_agreement_beyond_0.05_eV": {"on_each_member's_sign": {"agree": 4, "disagree": 0}, "on_each_pair's_order": {"agree": 5, "disagree": 1}}}, "activation_over_the_host's_own_atom_eV": {"count": 2, "mean": {"r²SCAN": 0.12, "PBEsol": 0.25, "RPBE": 0.2}, "r²SCAN's_range": [-0.03, 0.26], "r²SCAN's_standard_error": 0.14, "methods'_agreement_beyond_0.05_eV": {"on_each_member's_sign": {"agree": 1, "disagree": 0, "too_close_to_tell": 1}, "on_each_pair's_order": {"agree": 1, "disagree": 0}}}}}, "hops": [{"hop": 1, "cell": 1, "between_sites_of": "Mo", "no_binding": "The guest's places with and without the vacancy are 1.2 Å apart, so the difference between two sites might count as binding.", "doubts": ["Some of these results are doubtful; see the notes after them."], "barrier_eV": {"r²SCAN": 1.11, "PBEsol": 1.07, "RPBE": 1.07}, "end_over_start_eV": {"r²SCAN": 0.66, "PBEsol": 0.61, "RPBE": 0.65}, "substitution_energy_eV": {"r²SCAN": 0.24, "PBEsol": 0.29, "RPBE": 0.22}, "barrier_of_the_host's_own_atom_eV": {"r²SCAN": 0.32, "PBEsol": 0.25, "RPBE": 0.34}, "vacancy's_formation_energy_with_no_guest_eV": {"r²SCAN": 1.56, "PBEsol": 1.97, "RPBE": 1.5}, "log10_of_the_hop's_rate_per_s": {"100 °C": {"r²SCAN": -2.1, "PBEsol": -1.6, "RPBE": -1.5, "spread": 0.6}, "400 °C": {"r²SCAN": 4.8, "PBEsol": 5.1, "RPBE": 5.2, "spread": 0.4}}, "in_r²SCAN": {"with_no_vacancy": {"distance_from_the_site_Å": 0.7, "neighbours": {"Mo": {"count": 6, "shortest_Å": 2.26, "mean_Å": 2.38}}, "charge_e": -0.86, "volume_Å³": 11.4, "moment_μB": 0.0}, "at_the_start": {"neighbours": {"C": {"count": 1, "shortest_Å": 1.58, "mean_Å": 1.58}, "Mo": {"count": 5, "shortest_Å": 2.23, "mean_Å": 2.44}}, "charge_e": 0.09, "volume_Å³": 9.9, "moment_μB": 0.0, "atoms_near": "C -0.05 0.83 1.34; Mo 1.27 -1.81 -0.27; Mo 1.10 2.05 -0.23; Mo -0.35 -1.29 2.09; Mo 1.94 0.16 1.70; Mo 0.92 -0.39 -2.40; Mo -0.83 1.65 -2.15; Mo -1.57 -2.78 -0.01; C 1.88 -1.95 1.94; Mo 3.27 0.57 -0.62; Mo -2.40 -0.62 -2.33; C -3.13 -1.52 -0.61; Mo 0.28 2.91 2.04"}, "at_the_top": {"neighbours": {"C": {"count": 1, "shortest_Å": 1.53, "mean_Å": 1.53}, "Mo": {"count": 3, "shortest_Å": 2.17, "mean_Å": 2.35}}, "charge_e": 0.52, "volume_Å³": 8.8, "moment_μB": 0.0}, "moving_most_across_the_top": "the guest", "at_the_end": {"neighbours": {"C": {"count": 2, "shortest_Å": 1.57, "mean_Å": 1.6}, "Mo": {"count": 4, "shortest_Å": 2.25, "mean_Å": 2.37}}, "charge_e": 0.92, "volume_Å³": 6.2, "moment_μB": 0.0}, "jump_Å": 1.97, "neighbours_left_behind": 4, "other_atoms_that_moved_over_1_Å": [], "band": [[0.0, 0.0], [0.3, 0.1], [0.7, 0.46], [1.1, 0.82], [1.5, 1.1], [1.8, 0.86], [2.0, 0.69]], "other_bands'_tops_eV": ["1.10"], "moved_with_spin": false, "rise_in_the_cell's_pressure_from_start_to_top_GPa": -0.11, "estimated_change_at_a_relaxed_volume_eV": {"barrier": -0.01}}, "notes_on_the_results": {"doubts": ["At the end, the guest lies over 1 Å from its place in the hop of the host's own atom."]}}, {"hop": 2, "cell": 1, "between_sites_of": "Mo", "left_the_site": "With no vacancy beside it, the guest slid 1.2 Å off the site.", "no_binding": "The guest's places with and without the vacancy are 3.0 Å apart, so the difference between two sites would count as binding.", "doubts": ["At the start, the guest lies over 1 Å from its place in the hop of the host's own atom.", "Some of these results are doubtful; see the notes after them."], "barrier_eV": {"r²SCAN": 1.47, "PBEsol": 1.12, "RPBE": 1.41}, "substitution_energy_eV": {"r²SCAN": 1.97, "PBEsol": 2.26, "RPBE": 1.92}, "barrier_of_the_host's_own_atom_eV": {"r²SCAN": 1.57, "PBEsol": 1.57, "RPBE": 1.57}, "vacancy's_formation_energy_with_no_guest_eV": {"r²SCAN": 2.3, "PBEsol": 2.8, "RPBE": 2.22}, "log10_of_the_hop's_rate_per_s": {"100 °C": {"r²SCAN": -7.0, "PBEsol": -2.3, "RPBE": -6.1, "spread": 4.7}, "400 °C": {"r²SCAN": 2.1, "PBEsol": 4.8, "RPBE": 2.6, "spread": 2.7}}, "in_r²SCAN": {"with_no_vacancy": {"distance_from_the_site_Å": 1.2, "neighbours": {"C": {"count": 2, "shortest_Å": 1.56, "mean_Å": 1.63}, "Mo": {"count": 5, "shortest_Å": 2.23, "mean_Å": 2.4}}, "charge_e": 0.67, "volume_Å³": 6.5, "moment_μB": 0.0}, "at_the_start": {"neighbours": {"C": {"count": 1, "shortest_Å": 1.46, "mean_Å": 1.46}, "Mo": {"count": 6, "shortest_Å": 2.2, "mean_Å": 2.42}}, "charge_e": 0.25, "volume_Å³": 7.7, "moment_μB": 0.0, "atoms_near": "C 1.29 0.54 0.43; Mo -0.97 -1.65 -1.09; Mo -2.16 0.73 0.20; Mo 0.31 0.58 2.29; Mo -1.25 -1.48 1.54; Mo 0.56 2.54 -0.13; Mo -0.70 0.89 -2.34; C -2.38 -0.30 -1.71; C 0.92 -2.36 -1.60; C 0.47 -1.62 2.77; C -1.26 2.91 0.83; Mo 2.93 1.23 1.18; C 1.04 0.44 -3.35"}, "at_the_top": {"neighbours": {"C": {"count": 1, "shortest_Å": 1.55, "mean_Å": 1.55}, "Mo": {"count": 4, "shortest_Å": 2.22, "mean_Å": 2.45}}, "charge_e": 0.33, "volume_Å³": 10.6, "moment_μB": 0.0, "atoms_near": "C -0.95 1.10 -0.54; Mo -0.76 1.16 1.73; Mo -1.56 -0.83 -1.42; Mo 1.71 1.70 0.84; C -0.62 -1.01 2.42; Mo -2.33 -0.97 1.12; C 2.22 -1.24 1.65; C 0.05 -2.05 -2.23; Mo 3.20 -0.44 0.03; Mo -0.34 -3.20 -0.50; Mo -0.56 3.23 -0.49; C 2.86 1.43 -0.87; Mo -3.10 1.37 -0.16; Mo 1.10 0.22 3.29; Mo -1.74 1.63 -2.67"}, "moving_most_across_the_top": "the guest", "jump_Å": 1.7, "neighbours_left_behind": 4, "other_atoms_that_moved_over_1_Å": ["C 1.4", "C 1.1"], "band": [[0.0, 0.0], [0.5, 0.41], [0.8, 1.02], [1.1, 1.21], [1.3, 1.39], [1.4, 0.99], [1.4, 0.58], [1.3, 0.46], [1.5, 0.92], [1.8, 1.25], [1.7, 1.08]], "band's_warnings": ["neb_end_point"], "other_bands'_tops_eV": ["1.46"], "moved_with_spin": false, "rise_in_the_cell's_pressure_from_start_to_top_GPa": -1.0, "estimated_change_at_a_relaxed_volume_eV": {"barrier": -0.01}}, "notes_on_the_results": {"doubts": ["At the end, the guest lies over 1 Å from its place in the hop of the host's own atom."]}}, {"hop": 3, "cell": 2, "between_sites_of": "Mo", "doubts": ["Some of these results are doubtful; see the notes after them."], "barrier_eV": {"r²SCAN": 0.93, "PBEsol": 0.86, "RPBE": 0.9}, "end_over_start_eV": {"r²SCAN": 0.2, "PBEsol": 0.21, "RPBE": 0.11}, "substitution_energy_eV": {"r²SCAN": 0.71, "PBEsol": 0.69, "RPBE": 0.69}, "binding_to_the_vacancy_eV": {"r²SCAN": 0.11, "PBEsol": 0.0, "RPBE": 0.05}, "activation_over_the_host's_own_atom_eV": {"r²SCAN": -0.03, "PBEsol": 0.17, "RPBE": 0.07}, "barrier_of_the_host's_own_atom_eV": {"r²SCAN": 0.85, "PBEsol": 0.68, "RPBE": 0.78}, "vacancy's_formation_energy_with_no_guest_eV": {"r²SCAN": 2.46, "PBEsol": 2.88, "RPBE": 2.36}, "log10_of_the_hop's_rate_per_s": {"100 °C": {"r²SCAN": 0.3, "PBEsol": 1.3, "RPBE": 0.8, "spread": 1.0}, "400 °C": {"r²SCAN": 6.2, "PBEsol": 6.7, "RPBE": 6.4, "spread": 0.5}}, "in_r²SCAN": {"with_no_vacancy": {"distance_from_the_site_Å": 0.6, "neighbours": {"C": {"count": 1, "shortest_Å": 1.64, "mean_Å": 1.64}, "Mo": {"count": 7, "shortest_Å": 2.29, "mean_Å": 2.49}}, "charge_e": -0.08, "volume_Å³": 8.5, "moment_μB": 0.0}, "at_the_start": {"neighbours": {"C": {"count": 1, "shortest_Å": 1.64, "mean_Å": 1.64}, "Mo": {"count": 6, "shortest_Å": 2.3, "mean_Å": 2.49}}, "charge_e": 0.04, "volume_Å³": 10.0, "moment_μB": 0.0}, "at_the_top": {"neighbours": {"C": {"count": 1, "shortest_Å": 1.61, "mean_Å": 1.61}, "Mo": {"count": 5, "shortest_Å": 2.18, "mean_Å": 2.55}}, "charge_e": 0.28, "volume_Å³": 10.1, "moment_μB": 0.0}, "moving_most_across_the_top": "the guest", "at_the_end": {"neighbours": {"C": {"count": 2, "shortest_Å": 1.53, "mean_Å": 1.57}, "Mo": {"count": 4, "shortest_Å": 2.12, "mean_Å": 2.37}}, "charge_e": 0.94, "volume_Å³": 5.7, "moment_μB": 0.0}, "jump_Å": 3.96, "neighbours_left_behind": 7, "other_atoms_that_moved_over_1_Å": [], "band": [[0.0, 0.0], [0.6, 0.27], [1.2, 0.15], [1.3, 0.1], [1.9, 0.59], [2.4, 0.36], [2.6, 0.84], [3.2, 0.38], [4.0, 0.15]], "other_bands'_tops_eV": ["0.84"], "moved_with_spin": false, "rise_in_the_cell's_pressure_from_start_to_top_GPa": 0.26, "estimated_change_at_a_relaxed_volume_eV": {"barrier": 0.02}}, "notes_on_the_results": {"doubts": ["At the end, the guest lies over 1 Å from its place in the hop of the host's own atom."]}}, {"hop": 4, "cell": 3, "between_sites_of": "Mo", "doubts": ["At the start, the guest lies over 1 Å from its place in the hop of the host's own atom.", "Some of these results are doubtful; see the notes after them."], "barrier_eV": {"r²SCAN": 1.27, "PBEsol": 1.25, "RPBE": 1.2}, "end_over_start_eV": {"r²SCAN": 0.65, "PBEsol": 0.67, "RPBE": 0.6}, "substitution_energy_eV": {"r²SCAN": 0.51, "PBEsol": 0.42, "RPBE": 0.44}, "binding_to_the_vacancy_eV": {"r²SCAN": 0.26, "PBEsol": 0.21, "RPBE": 0.26}, "activation_over_the_host's_own_atom_eV": {"r²SCAN": 0.26, "PBEsol": 0.33, "RPBE": 0.33}, "barrier_of_the_host's_own_atom_eV": {"r²SCAN": 0.75, "PBEsol": 0.71, "RPBE": 0.61}, "vacancy's_formation_energy_with_no_guest_eV": {"r²SCAN": 1.33, "PBEsol": 1.71, "RPBE": 1.27}, "log10_of_the_hop's_rate_per_s": {"100 °C": {"r²SCAN": -4.3, "PBEsol": -4.0, "RPBE": -3.3, "spread": 1.0}, "400 °C": {"r²SCAN": 3.6, "PBEsol": 3.8, "RPBE": 4.2, "spread": 0.6}}, "in_r²SCAN": {"with_no_vacancy": {"distance_from_the_site_Å": 0.9, "neighbours": {"Mo": {"count": 8, "shortest_Å": 2.18, "mean_Å": 2.49}}, "charge_e": -0.89, "volume_Å³": 11.0, "moment_μB": 0.0}, "at_the_start": {"neighbours": {"Mo": {"count": 8, "shortest_Å": 2.18, "mean_Å": 2.48}}, "charge_e": -0.92, "volume_Å³": 11.1, "moment_μB": 0.0}, "at_the_top": {"neighbours": {"Mo": {"count": 5, "shortest_Å": 2.25, "mean_Å": 2.39}}, "charge_e": -0.55, "volume_Å³": 10.5, "moment_μB": 0.0, "atoms_near": "C 1.57 -0.52 1.37; Mo -0.10 -1.79 1.35; Mo 0.54 2.16 -0.57; Mo -1.66 0.63 1.60; Mo 2.03 -1.13 -0.61; Mo 0.70 0.34 -2.50; C -2.65 0.36 -0.32; C 2.35 0.94 -1.07; Mo -0.54 -1.98 -1.96; C -0.77 1.97 -2.14; Mo -2.61 -1.67 -0.19; Mo 2.60 1.29 1.15; C -0.98 -2.99 -0.15; Mo 0.44 2.42 2.20; Mo -2.53 2.45 -0.37; C -1.62 2.80 1.50"}, "moving_most_across_the_top": "the guest", "at_the_end": {"neighbours": {"C": {"count": 1, "shortest_Å": 1.6, "mean_Å": 1.6}, "Mo": {"count": 6, "shortest_Å": 2.3, "mean_Å": 2.39}}, "charge_e": 0.01, "volume_Å³": 8.7, "moment_μB": 0.0}, "jump_Å": 4.64, "neighbours_left_behind": 8, "other_atoms_that_moved_over_1_Å": [], "band": [[0.0, 0.0], [0.7, 0.67], [1.4, 1.06], [1.8, 1.09], [2.5, 1.03], [2.9, 0.88], [2.9, 0.87], [3.1, 0.93], [3.7, 1.27], [4.2, 0.82], [4.6, 0.59]], "other_bands'_tops_eV": ["1.27"], "moved_with_spin": false, "rise_in_the_cell's_pressure_from_start_to_top_GPa": 0.46, "estimated_change_at_a_relaxed_volume_eV": {"barrier": 0.03}}, "notes_on_the_results": {"doubts": ["At the end, the guest lies over 1 Å from its place in the hop of the host's own atom."]}}], "run_times": ["r²SCAN relaxations and elastic bands in our DFT code, for a hop into a vacancy, 4 runs (107 atoms): 26 to 34 s each on one H200.", "searches for lower electronic states, and single points in r²SCAN, PBEsol and RPBE, in our DFT code, 5 runs (107 to 108 atoms): 27 to 96 s each on one H200.", "a search for paths on the learned potential PET-MAD-S 1.6, 4 runs (107 atoms): 401 to 932 s each on 4 vCPUs (AMD EPYC, Intel Xeon).", "r²SCAN relaxations and elastic bands in our DFT code, for a hop into a vacancy, 4 runs (107 atoms): 35 to 112 s each on one H100.", "searches for lower electronic states, and single points in r²SCAN, PBEsol and RPBE, in our DFT code, 10 runs (107 to 108 atoms): 28 to 84 s each on one H100.", "r²SCAN relaxations in our DFT code, of a guest on the host's site, 4 runs (108 atoms): 175 to 325 s each on 8 vCPUs (AMD EPYC 9755).", "r²SCAN relaxation of an element's crystal in our DFT code, 2 runs (1 to 12 atoms): 8 to 9 s each on 8 vCPUs (AMD EPYC).", "PBEsol relaxation of an element's crystal in our DFT code, 2 runs (1 to 12 atoms): 7 s each on 8 vCPUs (AMD EPYC).", "RPBE relaxation of an element's crystal in our DFT code, 2 runs (1 to 12 atoms): 6 to 7 s each on 8 vCPUs (AMD EPYC)."]}